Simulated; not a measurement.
{"material": "amorphous Ga₁₀Te₅₅S₃₅", "family": "selector and phase-change alloys", "design": {"base": "Te", "second": "S", "second_percent": 35, "third": "Ga", "third_percent": 10, "fourth": null, "fourth_percent": 0}, "nominal_atomic_percent": {"Ga": 10.0, "S": 35.0, "Te": 55.0}, "method": "One cell of this glass, which learned potentials quenched from the melt and DFT then relaxed. One cell's values scatter about the glass's. The melts were cooled under a load, which was chosen to bring six trial glasses near their measured densities. So fast a quench leaves more disorder than a real glass has, and the composition may really crystallise or unmix. VASP then calculated the cells in r²SCAN+rVV10 at one k-point, without spin. A cell counts as relaxed if no force is over 0.15 eV/Å. A learned potential proposes how the ions follow a strain or a field, and directions in which it slides are pinned. That can leave one cell's modulus a fifth too high. The moduli are Voigt's averages, an upper bound. Neighbours are counted within 0.4 Å of the sum of their covalent radii but not across four-membered rings, and their means are over the atoms. The mean bond length averages each kind of bond's median. The formation energy is from the elements' crystals and molecules, whose runs had their own cutoff and k-meshes, with no correction. The electrons' responses are plain r²SCAN's. The spectrum is of independent electrons on a finer mesh, with the empty bands raised by HSE06's shift. Tauc's line is fitted where α is 100,000 to 400,000 per cm. The index is at 1550 nm, from that spectrum alone. The index leaves out the defects' absorption, below the Tauc gap or under 0.25 eV in r²SCAN. A nearly gapless cell's index can be a fifth from the others'.", "check_against_measurements": {"summary": "Against measurements on chalcogenide films and glasses, this method's mean error, and its root-mean-square error in a change, were: density 3% low and 4% (32 cases, and 1 with no value); Young's modulus 14% low and 20% (32 cases); index 7% high and 11% (18 cases); dielectric constant κ 4% high and 24% (8 cases, and 2 with no value); Tauc gap 22% low and 29% (27 cases). Over amorphous materials of all sorts, they were 1% high and 2% for 50 bond lengths, and 1% high and 13% for 53 coordination numbers. Between like materials the Tauc gap did no better than predicting no change. There were too few cases to judge dielectric constant κ. No formation energy or thermal conductivity was compared.", "properties": {"density": {"bar": "met", "least_change_taken_as_resolved": "10%"}, "Young's modulus": {"bar": "missed, with an error in a change of 20%, against a bar of 13% and 44% for predicting no change", "least_change_taken_as_resolved": "22%"}, "refractive index": {"bar": "missed, with an error in a change of 11%, against a bar of 3.5% and 22% for predicting no change", "least_change_taken_as_resolved": "13%"}, "mean bond length": {"bar": "missed, with an error in a change of 2.7% among films, against a bar of 2% and 22% for predicting no change", "least_change_taken_as_resolved": "4%"}, "mean coordination number": {"bar": "missed, with an error in a change of 13% (15% among films), against a bar of 10% and 69% for predicting no change", "least_change_taken_as_resolved": "17%"}}, "failed": {"Tauc gap, between like materials": "an error in a change of 29%, against a bar of 9% and 24% for predicting no change"}}, "atoms_in_the_cell": {"Ga": 10, "S": 35, "Te": 55}, "density_g_per_cm3": 4.792, "youngs_modulus_gpa": 22.994, "mean_coordination": 2.4, "mean_bond_length_angstrom": 2.552, "formation_energy_ev_per_atom": -0.069, "bulk_modulus_gpa": 18.645, "shear_modulus_gpa": 8.882, "failures": [], "structure_from_the_learned_potential": {"cubic_cell_side_angstrom": 14.428, "positions_angstrom": {"Ga": [[9.381, 7.682, 11.971], [6.901, 9.575, 2.169], [12.581, 7.563, 12.88], [11.319, 4.51, 12.072], [3.638, 8.555, 9.952], [11.059, 5.699, 6.345], [11.944, 3.368, 8.853], [11.228, 10.134, 10.429], [11.809, 6.824, 9.341], [13.795, 7.243, 4.438]], "S": [[7.026, 11.518, 1.003], [1.702, 9.787, 10.258], [12.799, 8.426, 10.659], [12.912, 7.452, 2.31], [11.019, 11.086, 8.384], [10.327, 3.855, 7.406], [11.489, 2.557, 10.93], [11.051, 7.664, 7.446], [13.042, 1.464, 8.015], [10.389, 12.645, 2.188], [6.397, 5.497, 3.183], [9.118, 9.344, 10.488], [13.573, 9.391, 5.187], [8.932, 8.767, 2.674], [5.602, 7.953, 1.067], [10.62, 8.148, 13.765], [3.37, 10.84, 0.785], [11.96, 11.549, 12.084], [13.314, 5.155, 9.073], [13.218, 5.384, 12.882], [5.598, 9.582, 10.344], [3.505, 6.686, 11.258], [1.634, 6.987, 4.243], [0.017, 8.692, 13.675], [10.139, 5.907, 10.678], [6.407, 14.084, 6.274], [0.416, 14.003, 11.208], [13.645, 0.401, 1.53], [9.405, 6.283, 4.821], [12.998, 5.3, 5.171], [7.265, 6.862, 12.383], [5.441, 9.845, 3.861], [3.207, 9.778, 13.502], [10.771, 5.13, 1.01], [9.937, 4.091, 13.916]], "Te": [[12.716, 3.929, 2.084], [13.173, 2.223, 14.375], [3.742, 13.4, 9.045], [10.6, 0.204, 14.04], [1.967, 10.908, 4.41], [1.247, 6.153, 10.695], [14.027, 9.361, 1.478], [2.295, 2.268, 14.234], [5.764, 0.368, 0.749], [0.032, 13.053, 0.11], [7.429, 3.766, 10.554], [2.123, 11.4, 11.993], [9.198, 0.251, 11.598], [9.306, 11.564, 0.279], [3.581, 7.785, 7.455], [9.173, 1.463, 1.689], [5.49, 10.601, 7.342], [1.485, 6.025, 7.762], [9.666, 0.459, 8.027], [8.023, 12.157, 11.576], [11.258, 1.703, 3.869], [8.408, 4.372, 3.866], [0.17, 13.809, 4.997], [7.632, 14.371, 4.071], [2.817, 13.949, 0.3], [13.22, 11.967, 8.011], [6.922, 6.006, 0.77], [0.129, 9.656, 7.426], [7.642, 6.853, 8.312], [10.412, 13.918, 5.528], [2.736, 4.314, 5.423], [9.528, 9.893, 4.735], [4.384, 12.064, 3.716], [7.628, 12.524, 7.629], [2.669, 0.445, 4.161], [3.81, 3.359, 9.407], [1.431, 3.295, 10.718], [7.0, 8.591, 6.244], [5.522, 1.692, 3.231], [1.257, 0.135, 8.938], [7.082, 1.599, 8.949], [5.736, 5.315, 6.955], [2.345, 5.598, 0.976], [2.361, 8.651, 2.643], [3.251, 1.942, 6.84], [5.555, 12.841, 12.65], [4.663, 4.3, 14.162], [11.742, 11.183, 3.567], [4.762, 0.653, 11.117], [5.98, 8.952, 12.644], [13.708, 1.945, 5.756], [12.349, 13.733, 11.134], [2.132, 3.244, 2.605], [7.128, 3.078, 6.219], [6.661, 2.399, 13.023]]}}, "structure_relaxed_by_dft": {"cubic_cell_side_angstrom": 14.521, "positions_angstrom": {"Ga": [[9.403, 7.834, 11.994], [7.149, 9.636, 2.119], [12.574, 7.746, 12.993], [11.401, 4.677, 12.174], [3.795, 8.533, 9.873], [11.079, 5.767, 6.531], [12.046, 3.443, 8.993], [11.32, 10.25, 10.489], [11.91, 6.951, 9.462], [13.733, 7.155, 4.438]], "S": [[7.283, 11.643, 1.003], [1.782, 9.613, 10.216], [12.907, 8.568, 10.783], [12.838, 7.517, 2.336], [11.297, 11.145, 8.398], [10.359, 3.923, 7.607], [11.596, 2.687, 11.097], [11.234, 7.781, 7.525], [13.139, 1.493, 8.21], [10.571, 12.772, 2.336], [6.581, 5.472, 3.1], [9.181, 9.512, 10.506], [13.852, 9.357, 5.096], [9.126, 8.735, 2.645], [5.784, 8.077, 1.024], [10.582, 8.309, 13.832], [2.874, 10.711, 0.783], [11.937, 11.692, 12.193], [13.419, 5.258, 9.214], [13.288, 5.599, 13.009], [5.682, 9.684, 10.263], [3.738, 6.531, 11.012], [1.385, 6.391, 4.1], [14.257, 9.111, 13.898], [10.203, 6.035, 10.743], [6.54, 14.168, 6.382], [0.2, 14.282, 11.415], [13.706, 0.593, 1.682], [9.473, 6.385, 4.935], [12.941, 5.261, 5.281], [7.268, 7.015, 12.412], [5.698, 10.093, 3.829], [2.93, 9.742, 13.571], [10.663, 5.292, 0.973], [9.948, 4.191, 13.968]], "Te": [[12.509, 3.99, 2.15], [12.951, 2.256, 14.508], [3.637, 13.384, 9.188], [10.641, 0.201, 14.28], [2.133, 11.279, 4.043], [1.416, 6.078, 10.672], [14.215, 9.338, 1.709], [2.211, 2.317, 0.054], [5.923, 0.3, 0.787], [14.45, 13.298, 0.347], [7.379, 3.907, 10.663], [2.22, 11.312, 11.83], [8.995, 0.482, 11.654], [9.529, 11.856, 0.231], [3.577, 7.82, 7.327], [9.247, 1.398, 1.929], [5.553, 10.644, 7.208], [1.338, 6.251, 7.693], [9.823, 0.294, 8.136], [8.126, 12.363, 11.715], [11.333, 1.753, 4.001], [8.586, 4.463, 3.912], [0.289, 13.915, 5.041], [7.739, 14.234, 4.191], [2.673, 14.108, 0.26], [13.491, 11.996, 8.051], [7.044, 6.097, 0.651], [0.446, 9.784, 7.228], [7.54, 6.844, 8.408], [10.503, 13.939, 5.609], [2.641, 4.187, 5.739], [9.777, 9.832, 4.682], [4.543, 12.08, 3.134], [7.608, 12.548, 7.82], [2.684, 0.562, 4.091], [3.957, 3.259, 9.509], [1.382, 3.166, 10.522], [7.193, 8.611, 6.284], [5.812, 1.655, 3.262], [1.174, 0.215, 9.165], [7.324, 1.572, 9.298], [5.75, 5.277, 7.003], [2.213, 6.151, 0.267], [2.37, 7.772, 2.411], [3.404, 1.868, 7.13], [5.578, 12.843, 12.741], [4.664, 4.235, 14.433], [11.942, 11.234, 3.538], [4.753, 0.527, 11.178], [5.997, 9.108, 12.6], [13.781, 1.93, 5.935], [12.339, 13.864, 11.252], [1.955, 2.999, 3.03], [7.191, 3.122, 6.12], [6.563, 2.382, 13.353]]}}, "run_times": ["melt and quench on a learned NEP in LAMMPS, and an anneal on PET-MAD-S 1.6, 6 runs (100 atoms): 698 to 1,174 s each on 4 vCPUs (AMD EPYC, Intel Xeon).", "r²SCAN+rVV10 relaxation in VASP, 6 runs (100 atoms): 935 to 4,698 s each on 16 vCPUs (AMD EPYC, Intel Xeon).", "a step, with no result, 4 runs: 82 to 167 s each on 16 vCPUs (AMD EPYC).", "r²SCAN+rVV10 elastic constants in VASP, 5 runs (100 atoms): 883 to 2,172 s each on 16 vCPUs (AMD EPYC, Intel Xeon).", "HSE06 levels in VASP, 4 runs (100 atoms): 145 to 272 s each on 16 vCPUs (AMD EPYC).", "r²SCAN optical spectrum in VASP, 4 runs (100 atoms): 602 to 781 s each on 16 vCPUs (AMD EPYC, Intel Xeon).", "r²SCAN+rVV10 elastic constants in VASP, with no result: 232 s on 16 vCPUs (Intel Xeon)."]}